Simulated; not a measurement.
{"formula": "Cu2CoSnS4", "space_group": "I-42m", "property": "each d shell's own U and V, and the gap and moments with them", "method": {"name": "linear response for U and V in r²SCAN, starting from the crystal as relaxed in r²SCAN", "program": "dft", "settings": {"element": "Co"}, "run_in": "r²SCAN+U+V", "as_run": ["The DFT code calculated U and V by linear response in r²SCAN, from small finite shifts of the levels, in the ground state's magnetic order and with no atom moved, and repeated that until they were self-consistent."], "by_quantity": ["band gap, spin moment of Co: r²SCAN with its own U and V"], "in_general": "U, the repulsion within a d shell, and V, that with the ligands' p shells, come from their occupations' response to shifted levels, self-consistently in r²SCAN, on the ground state's structure and magnetic order. A U belongs to its functional and orbitals, here the 2+ ions'. Gaps missed measured ones by 0.4 eV on average in chlorides, bromides and chalcogenides, and 1 in oxides. MnF₂'s is over 3 eV too narrow. The DFT code calculates the states, their responses and each U and V. Our own scripts take means, gaps and orbitals' shares from its outputs, and the middle of any V that it gives only as a range.", "caveats": ["U and V are calculated, but the orbitals on which they act were chosen here partly for giving gaps nearer to some measured ones, perhaps including this crystal's."]}, "notes": ["The DFT code calculated U and V by linear response in r²SCAN, from small finite shifts of the levels, in the ground state's magnetic order and with no atom moved, and repeated that until they were self-consistent.", "The d shell is full on Cu, which gets no U, since a full shell barely responds."], "values": {"mean_U_by_linear_response_in_r²SCAN_in_eV": 6.23, "mean_V_to_the_ligands_by_linear_response_in_r²SCAN_in_eV": 0.55, "band_gap_by_r²SCAN+U+V_in_eV": 0.65, "band_gap_by_r²SCAN+U_with_its_own_U_and_no_V_in_eV": 0.63, "largest_moment_of_an_atom_by_r²SCAN+U+V_in_μB": 2.58}, "structure": {"cell": {"a": 5.382, "c": 10.712}, "sites": [["Cu", "4d", 0, 0.5, 0.25], ["Co", "2a", 0, 0, 0], ["Sn", "2b", 0, 0, 0.5], ["S", "8i", 0.2369, 0.2369, 0.1315]], "relaxed_in": "r²SCAN", "starting_structure": "a measured one from the Crystallography Open Database"}, "notes_on_the_results": {"notes": ["U: Co 6.23 eV. V: Co–S 0.55 eV at 2.29 Å.", "Raising the d levels of one Co atom drives electrons out of its shell at 0.113 per eV with the potential held, and at 0.0677 once the other electrons have responded. U is roughly the difference of those two rates' reciprocals.", "Occupations of the natural d orbitals, out of 1: Co, 7.23 electrons, majority 0.99 × 5 and minority 0.98 × 2, 0.10 × 3.", "Band gap: U and V give 0.65 eV, the same U alone gives 0.63 eV, and plain r²SCAN gives 0.70 eV.", "Moments within atomic spheres, with U and V, with the same U alone and with neither, in turn: Co 2.58, 2.61 and 2.25 μB.", "Within 0.3 eV of the k-mesh's band edges, the valence band is 52% Cu d, 40% S p and 3% Co d, and the conduction band 39% S p, 6% Cu d and 54% other orbitals. Here d is counted on the 2+ ions' orbitals, and the other orbitals are all the rest, such as s bands and the other cations' empty shells."]}, "run_times": {"this_calculation": ["r²SCAN+U+V self-consistent Hubbard parameters by finite-difference linear response in the cell and a supercell, with ground states and bands (128 atoms, 3 k-points, spin-polarised): 1.9 h on 60 vCPUs (AMD EPYC)."]}}